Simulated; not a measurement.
{"material": "amorphous Nd₂Ti₂O₇ on monolayer WSe₂", "family": "amorphous insulators on monolayer channels", "design": {"channel": "WSe2", "host": "Ti", "guest": "Nd", "share": 0.5, "nitrogen": 0}, "what": "one periodic stack of amorphous Nd₂Ti₂O₇ and monolayer WSe₂, with two interfaces", "formula": "Nd22Ti22W12H8O81Se24", "method": "A stack is periodic, with one perfect trigonal prismatic sheet of 12 formula units between the two faces of a film of the insulator. The film was melted and quenched alone by the learned potential PET-MAD, with every mass set to 25 u, and four hydrogens on each face, which extra anions balance (two H₂O in an oxide). Restraints kept it within 21 Å, the anions apart, and each hydrogen on an anion near its face. That potential, with D3's dispersion, laid the sheet on the film and set the stack's height. Then r²SCAN+rVV10 relaxed its atoms for up to about eight steps at Γ, and r²SCAN at one other k-point lined up the sheet and the film's middle by the potentials at their atoms. The insulator's edges are medians over 6 cells of the glass alone, which PET-MAD quenched and r²SCAN relaxed. They are from PBE0 with 1/ε∞ of exact exchange, in one snapshot of PET-MAD's zero-point and 300 K vibrations. The sheet is cut from the 2H crystal, as r²SCAN+rVV10 relaxes that. Its edges are the free sheet's in HSE06, each moved as spin–orbit coupling moves r²SCAN's. The code is our DFT code, but for the crystal, the spin–orbit shifts and the glass's ε∞, which are VASP's.", "check_against_measurements": {"summary": "This method failed its check, against 20 barriers for holes by photoemission on MoS₂ and WS₂ of one or more layers. A change of insulator was 1.31 eV off (root mean square), where 0.5 was allowed and predicting no change gives 1.28. The values were 1.0 eV off, and the worst, one each of TiO₂ and ZnO, 2.5 eV. Three changes of channel on silica were 0.95 eV off, against 0.57. Six conduction edges by internal photoemission were from 0.4 eV too low to 1.4 eV too high. These figures are from before hydrogen was tethered to the anions in the melt. The channel's gap, which the barrier for electrons subtracts, is unchecked, as are the density, the permittivity and the bonds.", "properties": {}}, "known_limit": "Where our DFT code holds a lanthanide's 4f shell in the core, it uses pslibrary's PAW files with an added f projector. That projector was set by agreement with VASP, so a repeat in VASP isn't wholly independent.", "caveats": ["The barriers rest on the dipoles of the film's faces, which the potential and the assumed amount of hydrogen set, and the standard errors leave that out. The potential feels no long-range field, and nothing keeps a film unpolarised. So a stack's barriers are for the film's middle, between faces whose own can differ by 2 eV. An insulator that is grown on a sheet may meet it quite differently, and its screening of the sheet's gap isn't included.", "A stack has a gap if r²SCAN gives it over 0.3 eV at its one k-point. The others are averaged in, and the mean is unsound if they are the majority.", "The learned potential treated Nd as La. DFT has Nd with its 4f shell in the core, so the edges leave out any 4f levels.", "By our own rule, a cell is partly crystallised if its cations' strongest Bragg peak is over half a perfect crystal's. Glassy ones have 0.15 to 0.4 of it, and some lie between.", "The hybrid's gaps of these glasses can miss those of real films by about 2 eV either way. Silica's is 9.9 eV against a measured 8.9 (Afanas'ev and Stesmans, 2000).", "The quick quench leaves defects in some films, such as molecules of water, or silicon with under four anions."], "this_stack": {"electron_barrier_ev": 1.753, "hole_barrier_ev": 1.685, "r2scan_gap_at_one_k_point_ev": 2.093}, "mean_of_all_stacks": {"electron_barrier_ev": 1.732, "hole_barrier_ev": 1.704, "percent_with_a_gap": 100.0}, "partly_crystallised": false, "strongest_bragg_peak_of_the_cations": 0.235, "closest_pair_across_without_hydrogen": {"atoms": "Se–O", "angstrom": 3.06}, "hydrogens_on_no_anion": 0, "oxygens_with_two_or_more_hydrogens": 0, "quench_ps": 15.3, "structure_from_learned_potential": {"lattice_angstrom": [[11.424, 0.0, 0.0], [-5.712, 9.894, 0.0], [0.0, 0.0, 25.784]], "sites_fractional": [["W", 0.1399, 0.6455, 0.0657], ["Se", 0.8049, 0.3121, 0.0015], ["Se", 0.8058, 0.3108, 0.131], ["W", 0.3057, 0.9792, 0.0656], ["Se", 0.9673, 0.6432, 0.0045], ["Se", 0.9719, 0.646, 0.1296], ["W", 0.1383, 0.1449, 0.0658], ["Se", 0.8048, 0.8118, 0.0014], ["Se", 0.8045, 0.8128, 0.1309], ["W", 0.3057, 0.479, 0.0656], ["Se", 0.9723, 0.1452, 0.0011], ["Se", 0.9718, 0.1451, 0.1301], ["W", 0.4726, 0.8123, 0.0659], ["Se", 0.1387, 0.479, 0.0006], ["Se", 0.1389, 0.479, 0.13], ["W", 0.4723, 0.3122, 0.0665], ["Se", 0.1383, 0.9779, 0.0009], ["Se", 0.1394, 0.9794, 0.1305], ["W", 0.6384, 0.6451, 0.0663], ["Se", 0.3058, 0.3116, 0.0016], ["Se", 0.3044, 0.3121, 0.1305], ["W", 0.8055, 0.9788, 0.0658], ["Se", 0.4729, 0.6457, 0.0013], ["Se", 0.4713, 0.6456, 0.1303], ["W", 0.6393, 0.146, 0.0661], ["Se", 0.307, 0.8129, 0.0017], ["Se", 0.3048, 0.8121, 0.1295], ["W", 0.8013, 0.4751, 0.0671], ["Se", 0.473, 0.1463, 0.0016], ["Se", 0.4719, 0.1444, 0.1305], ["W", 0.9712, 0.8145, 0.0664], ["Se", 0.638, 0.4782, 0.0018], ["Se", 0.6373, 0.4787, 0.1315], ["W", 0.9718, 0.3118, 0.0656], ["Se", 0.6391, 0.9794, 0.0013], ["Se", 0.6387, 0.9786, 0.13], ["O", 0.5487, 0.8443, 0.3354], ["O", 0.6192, 0.0252, 0.6539], ["O", 0.5537, 0.103, 0.3001], ["O", 0.6693, 0.6031, 0.5274], ["O", 0.4264, 0.8483, 0.2368], ["O", 0.8574, 0.4907, 0.5448], ["O", 0.8637, 0.1783, 0.4768], ["O", 0.4369, 0.398, 0.6451], ["O", 0.6916, 0.9466, 0.5546], ["O", 0.8886, 0.444, 0.6469], ["O", 0.8499, 0.7575, 0.682], ["O", 0.1427, 0.2399, 0.4807], ["Ti", 0.4262, 0.5627, 0.666], ["Ti", 0.6395, 0.5736, 0.3864], ["O", 0.5668, 0.6841, 0.4216], ["O", 0.1569, 0.3142, 0.7516], ["O", 0.2877, 0.5813, 0.5425], ["O", 0.5832, 0.2545, 0.6433], ["O", 0.9549, 0.0388, 0.6229], ["O", 0.0905, 0.6197, 0.2443], ["Ti", 0.0595, 0.9792, 0.3582], ["Nd", 0.0949, 0.9079, 0.6728], ["Ti", 0.2283, 0.7762, 0.7461], ["Ti", 0.5611, 0.4978, 0.5795], ["O", 0.6627, 0.1635, 0.8016], ["Ti", 0.862, 0.6082, 0.6757], ["Ti", 0.6025, 0.0226, 0.5789], ["Nd", 0.3952, 0.9786, 0.4447], ["Nd", 0.2386, 0.287, 0.2869], ["O", 0.8762, 0.6446, 0.4673], ["Nd", 0.5411, 0.7264, 0.5137], ["O", 0.2175, 0.6094, 0.7532], ["O", 0.2466, 0.7885, 0.8182], ["Nd", 0.7644, 0.4883, 0.8133], ["O", 0.9711, 0.4391, 0.3323], ["Ti", 0.8942, 0.129, 0.2861], ["O", 0.9993, 0.7107, 0.6063], ["Nd", 0.6987, 0.2647, 0.3701], ["O", 0.7617, 0.2265, 0.5702], ["O", 0.8711, 0.1748, 0.7243], ["Nd", 0.0441, 0.3215, 0.4133], ["Nd", 0.3709, 0.3818, 0.8066], ["O", 0.531, 0.632, 0.6022], ["Ti", 0.7782, 0.1052, 0.7847], ["O", 0.5108, 0.7528, 0.6866], ["O", 0.9489, 0.4423, 0.8033], ["O", 0.2779, 0.49, 0.453], ["O", 0.0023, 0.8696, 0.5179], ["Ti", 0.4576, 0.876, 0.6692], ["O", 0.4354, 0.8424, 0.5976], ["O", 0.209, 0.3295, 0.3657], ["Nd", 0.4386, 0.0899, 0.7932], ["O", 0.7753, 0.3609, 0.4573], ["O", 0.7269, 0.4809, 0.7225], ["O", 0.3419, 0.0344, 0.8769], ["O", 0.1382, 0.7335, 0.9058], ["O", 0.7, 0.5107, 0.6264], ["O", 0.4685, 0.1839, 0.3825], ["Nd", 0.3857, 0.1639, 0.5635], ["O", 0.9672, 0.016, 0.4075], ["Nd", 0.9757, 0.6462, 0.3668], ["O", 0.0202, 0.6581, 0.712], ["Nd", 0.1544, 0.2377, 0.6573], ["Nd", 0.0121, 0.4233, 0.7247], ["Ti", 0.9819, 0.7044, 0.5351], ["Ti", 0.5594, 0.3669, 0.6867], ["O", 0.1393, 0.7086, 0.5192], ["O", 0.4559, 0.5296, 0.7319], ["O", 0.4961, 0.048, 0.5341], ["Ti", 0.7141, 0.4756, 0.4914], ["O", 0.1897, 0.9204, 0.7549], ["Ti", 0.8629, 0.3188, 0.5082], ["O", 0.8454, 0.158, 0.3491], ["O", 0.733, 0.0142, 0.2554], ["Nd", 0.1484, 0.5717, 0.8503], ["O", 0.4564, 0.2714, 0.7396], ["O", 0.3211, 0.1174, 0.481], ["O", 0.6116, 0.0609, 0.4178], ["Ti", 0.5605, 0.9491, 0.2825], ["Nd", 0.9485, 0.0622, 0.5347], ["O", 0.7463, 0.4995, 0.3599], ["Nd", 0.3765, 0.6239, 0.3714], ["O", 0.2327, 0.1137, 0.3502], ["O", 0.8069, 0.7481, 0.3873], ["Nd", 0.486, 0.7208, 0.7827], ["O", 0.346, 0.148, 0.261], ["Ti", 0.0749, 0.4675, 0.2763], ["O", 0.0459, 0.4293, 0.4997], ["O", 0.0171, 0.8336, 0.3087], ["O", 0.9226, 0.1325, 0.8255], ["Nd", 0.7214, 0.9461, 0.4034], ["O", 0.381, 0.7623, 0.4599], ["O", 0.6948, 0.9257, 0.7688], ["Ti", 0.0577, 0.1477, 0.7811], ["Nd", 0.3441, 0.2844, 0.4279], ["O", 0.3862, 0.392, 0.5402], ["O", 0.3363, 0.5515, 0.8404], ["O", 0.0731, 0.8664, 0.4082], ["Nd", 0.1047, 0.8804, 0.8453], ["O", 0.6048, 0.5951, 0.8186], ["O", 0.0185, 0.0376, 0.7245], ["O", 0.1857, 0.1402, 0.8187], ["O", 0.7891, 0.8713, 0.478], ["O", 0.4899, 0.4986, 0.3468], ["O", 0.5249, 0.3131, 0.8478], ["O", 0.2355, 0.1033, 0.6304], ["O", 0.2434, 0.5134, 0.2917], ["O", 0.3174, 0.9138, 0.3508], ["O", 0.4246, 0.8928, 0.7431], ["O", 0.5852, 0.447, 0.4421], ["O", 0.0091, 0.0684, 0.299], ["Nd", 0.1845, 0.645, 0.6051], ["O", 0.1068, 0.2948, 0.5772], ["Ti", 0.9085, 0.828, 0.4481], ["O", 0.2505, 0.5021, 0.6561], ["Ti", 0.7485, 0.3704, 0.6027], ["O", 0.0189, 0.2899, 0.2539], ["Ti", 0.3805, 0.0752, 0.3267], ["Nd", 0.7872, 0.9398, 0.6812], ["O", 0.2647, 0.819, 0.6682], ["O", 0.1357, 0.5902, 0.4114], ["O", 0.6027, 0.3571, 0.5448], ["O", 0.9139, 0.6828, 0.8398], ["Ti", 0.2229, 0.3897, 0.5255], ["Ti", 0.2135, 0.6146, 0.4752], ["H", 0.396, 0.1494, 0.2307], ["H", 0.985, 0.8422, 0.2753], ["H", 0.0506, 0.6363, 0.2143], ["H", 0.3333, 0.7798, 0.2434], ["H", 0.6277, 0.6239, 0.8541], ["H", 0.3555, 0.9727, 0.8981], ["H", 0.0663, 0.6967, 0.931], ["H", 0.496, 0.2628, 0.8799]]}, "structure_after_r2scan": {"lattice_angstrom": [[11.424, 0.0, 0.0], [-5.712, 9.894, 0.0], [0.0, 0.0, 25.784]], "sites_fractional": [["W", 0.0983, 0.6442, 0.0765], ["Se", 0.765, 0.3106, 0.012], ["Se", 0.7645, 0.3092, 0.142], ["W", 0.2637, 0.9756, 0.0765], ["Se", 0.9299, 0.6429, 0.0124], ["Se", 0.9313, 0.644, 0.1415], ["W", 0.0975, 0.143, 0.077], ["Se", 0.7637, 0.8093, 0.012], ["Se", 0.7642, 0.8106, 0.1419], ["W", 0.2645, 0.4769, 0.0773], ["Se", 0.9312, 0.1433, 0.012], ["Se", 0.9299, 0.1419, 0.1414], ["W", 0.4304, 0.8103, 0.0771], ["Se", 0.0983, 0.477, 0.0121], ["Se", 0.0975, 0.4773, 0.1417], ["W", 0.4311, 0.3102, 0.0772], ["Se", 0.0972, 0.9764, 0.0119], ["Se", 0.0978, 0.9764, 0.1418], ["W", 0.5976, 0.6432, 0.0772], ["Se", 0.2646, 0.3103, 0.0125], ["Se", 0.2638, 0.3097, 0.1422], ["W", 0.7638, 0.9762, 0.0766], ["Se", 0.4309, 0.6433, 0.0124], ["Se", 0.4311, 0.6442, 0.1421], ["W", 0.5986, 0.1434, 0.0765], ["Se", 0.2647, 0.8101, 0.0115], ["Se", 0.2635, 0.8099, 0.1417], ["W", 0.7638, 0.4759, 0.0773], ["Se", 0.4312, 0.1437, 0.0121], ["Se", 0.4314, 0.1419, 0.1409], ["W", 0.9306, 0.8104, 0.0769], ["Se", 0.5975, 0.4764, 0.0124], ["Se", 0.5975, 0.4765, 0.1422], ["W", 0.9311, 0.3099, 0.077], ["Se", 0.597, 0.9761, 0.0117], ["Se", 0.5977, 0.9768, 0.1412], ["O", 0.5547, 0.8431, 0.3367], ["O", 0.6398, 0.0199, 0.6481], ["O", 0.5733, 0.1101, 0.2998], ["O", 0.6814, 0.6034, 0.5245], ["O", 0.4235, 0.8458, 0.2412], ["O", 0.8704, 0.4911, 0.5427], ["O", 0.8803, 0.1794, 0.4736], ["O", 0.4475, 0.3964, 0.6404], ["O", 0.6913, 0.943, 0.5427], ["O", 0.9016, 0.4436, 0.6458], ["O", 0.8688, 0.7642, 0.6765], ["O", 0.1558, 0.241, 0.476], ["Ti", 0.4279, 0.5571, 0.6602], ["Ti", 0.6494, 0.5656, 0.3834], ["O", 0.5804, 0.6823, 0.4193], ["O", 0.1689, 0.3141, 0.744], ["O", 0.3025, 0.5844, 0.538], ["O", 0.5991, 0.2563, 0.6415], ["O", 0.9568, 0.042, 0.6152], ["O", 0.0328, 0.5977, 0.2657], ["Ti", 0.0774, 0.9771, 0.3563], ["Nd", 0.1105, 0.9074, 0.6694], ["Ti", 0.2431, 0.78, 0.7415], ["Ti", 0.5722, 0.4972, 0.5766], ["O", 0.6709, 0.1557, 0.7969], ["Ti", 0.8775, 0.6119, 0.6719], ["Ti", 0.6104, 0.02, 0.5733], ["Nd", 0.4122, 0.986, 0.4421], ["Nd", 0.2399, 0.2841, 0.2874], ["O", 0.8894, 0.6418, 0.4653], ["Nd", 0.5525, 0.7211, 0.5092], ["O", 0.2325, 0.6129, 0.7494], ["O", 0.2599, 0.7908, 0.815], ["Nd", 0.7785, 0.4965, 0.8077], ["O", 0.9734, 0.4172, 0.3415], ["Ti", 0.9009, 0.1183, 0.2861], ["O", 0.0179, 0.713, 0.6035], ["Nd", 0.7173, 0.26, 0.3705], ["O", 0.7716, 0.2262, 0.5665], ["O", 0.8846, 0.1762, 0.718], ["Nd", 0.059, 0.3296, 0.4131], ["Nd", 0.3835, 0.3827, 0.7994], ["O", 0.5368, 0.6303, 0.5974], ["Ti", 0.7888, 0.1021, 0.7778], ["O", 0.5166, 0.7478, 0.6817], ["O", 0.96, 0.4494, 0.798], ["O", 0.2924, 0.4931, 0.4499], ["O", 0.014, 0.8695, 0.5139], ["Ti", 0.4751, 0.8798, 0.6663], ["O", 0.4428, 0.8432, 0.5945], ["O", 0.2252, 0.3423, 0.3652], ["Nd", 0.4522, 0.095, 0.7884], ["O", 0.7839, 0.3567, 0.4557], ["O", 0.7399, 0.4878, 0.7193], ["O", 0.3551, 0.038, 0.8714], ["O", 0.129, 0.7133, 0.9039], ["O", 0.7135, 0.5128, 0.6234], ["O", 0.4891, 0.1947, 0.3832], ["Nd", 0.3956, 0.1702, 0.558], ["O", 0.9743, 0.0054, 0.4025], ["Nd", 0.9825, 0.6417, 0.3614], ["O", 0.0368, 0.6628, 0.7084], ["Nd", 0.1521, 0.2278, 0.6505], ["Nd", 0.0274, 0.4262, 0.7201], ["Ti", 0.9966, 0.7058, 0.5319], ["Ti", 0.5724, 0.3692, 0.683], ["O", 0.1559, 0.7134, 0.5158], ["O", 0.4576, 0.5245, 0.7263], ["O", 0.4997, 0.0492, 0.5323], ["Ti", 0.7257, 0.475, 0.4895], ["O", 0.2049, 0.9243, 0.7518], ["Ti", 0.8767, 0.3185, 0.5055], ["O", 0.8547, 0.145, 0.3494], ["O", 0.7384, 0.0024, 0.2556], ["Nd", 0.1617, 0.5744, 0.8422], ["O", 0.4681, 0.271, 0.7357], ["O", 0.33, 0.1177, 0.4767], ["O", 0.6264, 0.0616, 0.4179], ["Ti", 0.5685, 0.9484, 0.2842], ["Nd", 0.9613, 0.0611, 0.5277], ["O", 0.7547, 0.4892, 0.3582], ["Nd", 0.3866, 0.6155, 0.3711], ["O", 0.2479, 0.123, 0.3505], ["O", 0.818, 0.7368, 0.384], ["Nd", 0.4934, 0.7141, 0.7749], ["O", 0.3753, 0.1856, 0.2639], ["Ti", 0.069, 0.4574, 0.2821], ["O", 0.0593, 0.434, 0.495], ["O", 0.0279, 0.8311, 0.3055], ["O", 0.9356, 0.1308, 0.8181], ["Nd", 0.7294, 0.9424, 0.4029], ["O", 0.3982, 0.7686, 0.4563], ["O", 0.7054, 0.9225, 0.7623], ["Ti", 0.0722, 0.1483, 0.7745], ["Nd", 0.3564, 0.2888, 0.425], ["O", 0.3974, 0.3895, 0.5354], ["O", 0.3449, 0.5469, 0.8344], ["O", 0.085, 0.8591, 0.4044], ["Nd", 0.124, 0.8785, 0.84], ["O", 0.614, 0.5968, 0.8093], ["O", 0.0335, 0.039, 0.7163], ["O", 0.2012, 0.143, 0.8127], ["O", 0.802, 0.869, 0.474], ["O", 0.4977, 0.4933, 0.3446], ["O", 0.5426, 0.3198, 0.8393], ["O", 0.2388, 0.0996, 0.6232], ["O", 0.2435, 0.5187, 0.2896], ["O", 0.3351, 0.9311, 0.3507], ["O", 0.4399, 0.8965, 0.7398], ["O", 0.5946, 0.4456, 0.4407], ["O", 0.0257, 0.0677, 0.2957], ["Nd", 0.208, 0.6594, 0.6007], ["O", 0.1149, 0.2928, 0.5711], ["Ti", 0.92, 0.8238, 0.4438], ["O", 0.2513, 0.5007, 0.6505], ["Ti", 0.7617, 0.3701, 0.6005], ["O", 0.0208, 0.2864, 0.2566], ["Ti", 0.4037, 0.0935, 0.3268], ["Nd", 0.8036, 0.9393, 0.6777], ["O", 0.2803, 0.8262, 0.6653], ["O", 0.1559, 0.5982, 0.4064], ["O", 0.6146, 0.3573, 0.5436], ["O", 0.9201, 0.6942, 0.8371], ["Ti", 0.2353, 0.3909, 0.5216], ["Ti", 0.2308, 0.6229, 0.4715], ["H", 0.4362, 0.2011, 0.2355], ["H", 0.971, 0.83, 0.2778], ["H", 0.0573, 0.6656, 0.2392], ["H", 0.3574, 0.7548, 0.2515], ["H", 0.6475, 0.6362, 0.8431], ["H", 0.3808, 0.9849, 0.8925], ["H", 0.0376, 0.6712, 0.917], ["H", 0.5188, 0.2774, 0.8731]]}, "definitions": "The barrier for holes is the channel's valence edge less the insulator's, and that for electrons is the insulator's conduction edge less the channel's. By our own rule, the glass's valence edge passes over one filled level for every 20 anions, which in oxides usually puts it 0.2 to 0.7 eV under the highest, and with nitrogen can put it further. Its conduction edge passes over up to as many empty levels that are spread over fewer than ten atoms.", "run_times": ["r²SCAN and HSE06 on the channel in our DFT code, 2 runs (3 to 12 atoms): 24 to 45 s each on 16 vCPUs (AMD EPYC, Intel Xeon).", "melt, quench and vibrations of the glass with PET-MAD, 6 runs (99 atoms): 1,005 to 1,833 s each on 4 vCPUs (AMD EPYC, Intel Xeon).", "r²SCAN relaxation of the glass in our DFT code, 6 runs (99 atoms): 163 to 929 s each on 16 vCPUs (AMD EPYC, Intel Xeon).", "levels of the glass in our DFT code, once with HSE06 and twice with dielectric-dependent PBE0, 6 runs (99 atoms): 254 to 757 s each on 16 vCPUs (AMD EPYC, Intel Xeon).", "melt and quench of the film with PET-MAD, 16 runs (133 atoms): 672 to 4,160 s each on 4 vCPUs (AMD EPYC, Intel Xeon).", "relaxation of the sheet on the film with PET-MAD and D3, 16 runs (169 atoms): 341 to 634 s each on 4 vCPUs (AMD EPYC, Intel Xeon).", "r²SCAN+rVV10 relaxation of the stack in our DFT code, 16 runs (169 atoms): 128 to 305 s each on 16 vCPUs (AMD EPYC, Intel Xeon)."]}